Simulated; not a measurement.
{"formula": "Y2AgGa3", "space_group": "P6_3/mmc", "property": "electric field gradients and quadrupole couplings", "method": {"name": "r²SCAN", "program": "dft", "known_error": "In our tests on 74 crystals, 83 quadrupole couplings of various elements lay typically 10% from the measured ones, and within 25% four times in five, though small ones can be far off."}, "notes": ["The gradients are for atoms at rest. Vzz is the tensor's principal value of largest size. A coupling is the size of eQVzz/h, for the isotope's tabulated quadrupole moment Q (Stone, IAEA, INDC(NDS)-0833, 2021). A site's number counts its element's sites in the structure's order."], "caution": "Some of these results are doubtful; see the notes after them.", "values": {"sites": {"Y1": {"Vzz_1e21_V_per_m2": -2.65, "asymmetry": 0.0}, "Y2": {"Vzz_1e21_V_per_m2": 2.69, "asymmetry": 0.31}, "Ag": {"Vzz_1e21_V_per_m2": 4.17, "asymmetry": 0.0}, "Ga": {"Vzz_1e21_V_per_m2": 6.52, "asymmetry": 0.53, "Vzz_axis": "along c", "isotope": "69Ga", "quadrupole_coupling_size_MHz": 27.0, "highest_NQR_line_MHz": 14.1}}}, "structure": {"cell": {"a": 8.844, "c": 7.353}, "sites": [["Y", "2b", 0, 0, 0.25], ["Y", "6h", 0.4959, 0.9918, 0.25], ["Ag", "4f", "1/3", "2/3", 0.5386], ["Ga", "12k", 0.1656, 0.3312, 0.4792]], "relaxed_in": "r²SCAN", "starting_structure": "a guess, made by putting other elements into another crystal's structure, and relaxing or resizing it with learned potentials"}, "ground_state": {"method": "r²SCAN", "program": "dft", "energy_above_hull_meV_per_atom": 13, "magnetic_order": "none"}, "notes_on_the_results": {"notes": ["By Löwdin's projections, Ga's p orbital along the axis of Vzz holds 0.75 electrons, and the two across it 0.86 each on average. These counts move charge from anions to cations, so they compare only between sites with like neighbours, and to about 0.03 electron. In our tests an imbalance of under 0.2 electron followed the gradient poorly.", "At Y1, Y2 and Ag, a coarser mesh of k-points may change the gradient by up to a quarter, or by 0.04 × 10²¹ V/m² where it is small.", "The remaining notes are on the crystal's structure and ground state.", "The crystal's relaxation moved far from the starting structure."]}, "run_times": {"this_property": ["r²SCAN single point with electric field gradients, 2 runs (24 atoms): 20 s (252 k-points) and 30 s (576 k-points) on 16 vCPUs.", "r²SCAN single point (24 atoms, 252 k-points): 28 s on 16 vCPUs (AMD EPYC).", "Together these used 21 vCPU-minutes."]}}